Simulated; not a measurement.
{"film": "Rh", "face": "Rh(100)", "precursor": "Rh(CH2CHCH2)3", "co_reactants": ["N2H4"], "about": "A calculated cycle of thermal atomic layer deposition (ALD), in growth on one face of the film itself, so it says nothing of nucleation on another material. Its values are calculated, and use a measurement only where they say so. The precursor and the process may never have been tried, and volatility wasn't calculated. * marks an adsorbed species, (g) a gas and (s) a solid. Formulas show which atoms are joined, and no multiple bonds.", "caveat": "In rev-vdW-DF2's tests of this slab with Cl, CO and an adatom, a finer k-mesh than the energies' moved an energy of adsorption by up to 0.01 eV (0.6%), a wider cell (where the site was the same) by 0.007 eV (0.4%), and more held layers by 0.02 eV (1.1%), where the percentages are of those energies' mean size.", "series": ["Thermal ALD on Rh(100) with N2H4, in which the metal's precursor changes", "Thermal ALD on Rh(100) from Rh(CH2CHCH2)3, in which the co-reactant changes", "Thermal ALD from Rh(CH2CHCH2)3 and N2H4, in which the film or its face changes"], "conditions": "Rh(CH2CHCH2)3 at 10 Pa for 2 s, then N2H4 at 100 Pa for 10 s, each followed by 5 s in vacuum.", "method": {"slab": "The slab was cut from the crystal at rev-vdW-DF2's lattice (a = 3.811 Å), and is 7.6 Å thick, with its lowest 60% of atoms held. In rev-vdW-DF2 its surface energy is 14% above that of the lowest face that was tried, (111).", "dft": "Plane-wave PAW DFT in our DFT code. Each adsorbed fragment and each step was calculated alone on a slab about 11 to 14 Å wide. Learned potentials proposed poses and paths, and rev-vdW-DF2 gave the structures and the adsorbates' harmonic vibrations. r²SCAN+rVV10, optB88-vdW and RPBE are single points on those. optB88-vdW is close kin to rev-vdW-DF2, so their agreement shows little. RPBE has no dispersion, and can leave a molecule unbound on those structures, which acts as a false barrier to its landing, so its kinetics means little for bulky precursors.", "network": "The steps were listed by rule: the loss of each ligand, the scissions of small fragments, chosen transfers of H and of ligands, and the ways to volatile products. A step outside that list may be faster. A metal complex or silane that any of our cycles doses is taken only in the pose in which it lands, even where a step makes it on the face. Some have a form that is lower by 0.2 to about 2 eV, so such a step can be far too slow. A larger ligand breaks down only by the one or two routes that a rough search with the learned potential PET-MAD found easiest, and takes H in one order. That choice matters: for one Ru precursor, adding other cycles' carbon fragments cut the growth 7 to 600 times, and the precursor's own deposition thousands of times.", "rates": "Harmonic transition-state theory, on the adsorbates' own modes less a saddle's lowest, with those under 50 cm⁻¹ raised to that, and ideal gases with their full entropy. There's no tunnelling, and equivalent paths count once. Diffusion and a molecule's landing in its adsorbed state are assumed to have no barrier. An atom joins or leaves a solid, with no barrier, as a bare adatom. On a flat face a lone one usually lies well above the solid, so the last ligand may leave more easily at a real step or island. A metal atom can also do so with one of the face's O, as at a kink, and in a further run with one halogen. Either can give etching, which may or may not be real. Where DFT's layers of a compound film's own elements, or of Al or Zn, gather into islands, atoms also pass straight between those and the solids, which can speed etching as well as growth, though a step's values are a lone adatom's. Other atoms first have to leave theirs.", "simulation": "Our own mean-field rate equations, with 15 sites a nm² and nothing fitted to measurements, ran from the clean face for up to 100 cycles. Residues can go on building up for thousands, so even a growth that isn't marked as still changing may later fall, or stop. By-products never return, one with a metal, Si or B but no C or H leaves no faster than its vapour pressure in that functional allows (where it isn't also a reactant, and the calculated solids and 100 Pa of O2 can make it up; RPBE's is often many powers of ten above the others', and can give false etching), and the face keeps its structure. In a cycle, residues stay on top and block the face, and a solid that their chemical potentials favour is only noted. The precursor was also run by itself, on the steps that all its cycles on this face share, and once more with its metal's carbides, nitrides, oxides and phosphides free to grow and one atomic layer of the film within reach. Any carbon of its own can also become graphite, with no barrier, in a third such run, and in no other. In those three its own O, and its N except on a nitride, are crowded as its other fragments are. No other solid has a surface of its own, so the model can miss the growth of an oxide that ends a real window. The cycles ended sooner only where they repeated exactly, or were very slow to integrate. Any others are marked as still changing if their deposit varied by over 5% plus 0.005 atoms a nm² in the last 30, unless they swing. A swing's mean can depend on the time steps. Bare foreign adatoms that are under 1e-20 a site name no solid, unless the face also holds islands of them, or bare carbon chains.", "crowding": "A fragment's binding weakens as in DFT's layers of it, or of one with the same two or more atoms other than H, and steeply beyond the densest, which a small cell can make too sharp for a large ligand. Any other, and NH3, is raised by the layer's spreading pressure times its van der Waals footprint, and if it's volatile by at most its binding. Any attraction in DFT's layers is left out, unless single atoms gather into islands. A gas with a calculated vapour pressure counts as volatile above 1e-4 Pa, a sharp switch that can itself start or stop the growth. Only this cycle's own layers lend their curves, so another cycle on this face may crowd the same fragment differently. A molecule that may lie on top of the layer takes almost no room, so one that evaporates slowly can pile up past a layer. A metal complex's saddle is raised as its reactants are, and any other by the mean of its two sides. There are no hydrogen bonds between unlike species, so NH3 and H2O are hindered too much. In 5678 of our rev-vdW-DF2 calculations of a fragment or a saddle in a layer of another, made after this rule was chosen, the mean rise was 0.52 eV, and 0.80 eV by this rule, whose mean error was 0.50 eV (77% of the rises' mean size). 40% of those layers were of O, CO, Cl or F, and 75% on pure metals. A full layer can jam, since a step's products need their whole size in it, which can give a false lack of growth. Growth can be very sensitive to those sizes: making one residue 7% smaller cut one cycle's a hundredfold, and giving fragments that differ only in H their own sizes, in place of one, moved some onsets by over 200 K, in several functionals alike. The model also assumes that H crowds only H, that bare metal atoms crowd only each other, that a co-reactant's own O, N, halogen, Si, B, Al or Zn species crowd only each other (but for O beside a halide or oxide precursor), and that all the rest crowd each other. In DFT's layers those groups do crowd each other. The assumption stands in for a real layer's defects and for reactions on top of it, so the groups' amounts can add up to more than a real face holds. One further run has a single group. Where a layer was calculated in two cells, and its lone fragment binds more strongly in the wider one than in the narrower, that gain is left out, as is any smaller repulsion."}, "checks_against_measurements": ["This model missed our pass mark against published processes (70% of each outcome right, and temperatures within 50 K, better than guessing their median and 75% in order). So did an earlier version, whose cases guided its changes. It ran at its own doses, on flat faces, and is fitted to no case, but wasn't built blind to any. Growth counted, self-limited or not, at any temperature that the paper tried, unless one foreign solid stayed favoured. The figures are rev-vdW-DF2's. Its new cases are too few for a pass. Of 6 processes that grew the metal, it grew it in 3, but all of those are just old cases with one more dose. In 6 that grew an oxide or a nitride, it grew no metal, but nothing else either. For 7 precursors, its temperatures of decomposition were a mean 219 K from the published ones (42% of the absolute temperature; +162 K with its sign), or 120 K (23%; +40 K) if their carbon can become graphite, against 85 K for guessing their median. Many of the published ones are only upper bounds, and one is disputed. On the old cases, which are no test of the changes, it grew the metal in 19 of the 24 that did (RPBE in 4, and rev-vdW-DF2 in 2 if every adsorbate crowds every other), and wrongly in 3 of the 11 that didn't. It was off by 78 K (16%; +58 K) in 18 lowest reported temperatures of growth, against 47 K for guessing, and by 267 K (50%; +255 K) in 8 of decomposition, or 126 K (24%; +37 K) with graphite, against 86 K. Temperatures outside 50 to 650 °C count as those ends, and without graphite 9 of the 15 precursors didn't decompose below 650 °C. Most of the processes that grew the metal burn the ligands of Ru, Rh or Ir, and none confirms the model's growth from a chloride, or of a silicide or an aluminide.", "The model also missed our pass mark on published processes for Co, Cu, Ni, Pt, W and four nitrides, with no silicide or aluminide among them. They were listed beforehand, but the model was then changed after runs on closely related cycles, and a few weren't calculated. In rev-vdW-DF2 it grew the metal in 13 of 15 that did (7 if every adsorbate crowds every other, and 4 in RPBE), though two of those were only a Cu precursor's own decomposition. The count stayed at 13 until more of nitrogen's steps were added, which made it 14, but that came after these results had been seen, so the gain is no test. It grew the metal in just 2 of 12 more that had been set aside as poorer tests. It grew a conducting nitride in 2 of 10 that did, and only from 450 °C. Of 28 that gave an oxide, another nitride or nothing, it wrongly grew the conductor in 11 (4 with that crowding), and nothing in 14. With O₂ or O₃ as the only co-reactant, all 12 processes of Co, Cu, Ni and W really gave oxides, but it gave the metal in 7. It was off by a mean 122 K (23% of the absolute temperature; +89 K with its sign) in 11 lowest reported temperatures of growth, most of all on the nitrides, against 79 K for guessing their median. In 11 temperatures of decomposition, many only bounds and none on Cu or Ni, it was off by 264 K (51%; +264 K), or 135 K (26%; +84 K) with graphite, against 66 K. Those figures count as 650 °C the 2 that didn't grow below that, and the 7 that didn't decompose (1 with graphite).", "Against the tabulated enthalpies of 26 whole reactions of 12 precursors (halides, carbonyls and RuO₄), for each molecule of precursor, the mean absolute error was 1.57 eV (47% of the mean size) in rev-vdW-DF2, 1.59 (47%) in r²SCAN+rVV10, 1.94 (57%) in optB88-vdW and 1.76 (52%) in RPBE. Every one was too far uphill in every method, so the methods' spread doesn't show this error. VASP repeated three of them in all but RPBE, and was a further 0.05 to 0.36 eV uphill (2% to 13% of the error). In rev-vdW-DF2, 93 differences between them of over 0.3 eV (5.1 on average) were 15% off, and 95% had the right sign. So rev-vdW-DF2 missed our pass mark (0.5 eV and 15%). For 3 that burn two precursors' ligands, the mean absolute error was 5.53 eV (8.9% of the mean size) in rev-vdW-DF2, 4.46 (7.1%) in r²SCAN+rVV10, 5.67 (9.1%) in optB88-vdW and 4.88 (7.8%) in RPBE. So rev-vdW-DF2 missed our pass mark (the same).", "Against 15 barriers of small molecules on Ru, Rh, Ir and NiAl, derived from measurements (three are those of functionals that match molecular beams, one of them RPBE), the mean absolute error was 0.41 eV (46% of the mean size) in rev-vdW-DF2, 0.50 (55%) in r²SCAN+rVV10, 0.35 (39%) in optB88-vdW and 0.16 (18%) in RPBE. On average rev-vdW-DF2 put the 7 from the gas 0.56 eV (77%) too low, the 5 splittings on the surface 0.29 eV (31%) too low and the 3 recombinations 0.28 eV (22%) too high. In rev-vdW-DF2, 29 differences between them of over 0.2 eV (0.87 on average) were 58% off, and 86% had the right sign. So rev-vdW-DF2 missed our pass mark (0.2 eV and 25%, with differences under 50% off and 85% right in sign). RPBE met it. Trends between faces are barely tested. No measured case had a halogen, a precursor or a large ligand, or was on Mo or a silicide.", "Against 9 binding energies of H, O and small molecules on Ru, Rh and Ir, derived from measurements, the mean absolute error was 0.33 eV (29% of the mean size) in rev-vdW-DF2, 0.49 (43%) in r²SCAN+rVV10, 0.33 (29%) in optB88-vdW and 0.29 (25%) in RPBE. In rev-vdW-DF2, all of them were too strong. RPBE's error is mostly that of NH₃ and two alkanes, which it binds too weakly or not at all. In rev-vdW-DF2, 7 differences between them of over 0.2 eV (0.61 on average) were 25% off, and 100% had the right sign. So rev-vdW-DF2 missed our pass mark (0.2 eV and 25%, with differences under 50% off and 85% right in sign). Trends between faces are barely tested. No measured case had a halogen, a precursor or a large ligand, or was on Mo or a compound."], "this_network": {"fragments": 44, "steps": {"with a saddle": 67, "with no saddle on their lowest proposed path": 1}, "layers": 12}, "how_steps_are_given": "Each functional's list is the reaction energy and the barrier (electronic, in eV), and log10 of the rate constant per second at 200, 300 and 400 °C. All are for the bare face, and count from reactants that lie apart, so crowding changes them. A rate is the constant times each reactant's coverage, and a landing's is for one site at its dose's pressure. The bonds and the prefactor are rev-vdW-DF2's, and the prefactor goes with the electronic barrier at 300 °C. The lists of fastest steps rank only scissions, chosen transfers and desorption, and not additions or most other reverse steps, which may be faster.", "cycle": {"simulation": "rev-vdW-DF2's at 400 °C", "outcome": "self-limited growth, with solid C favoured", "its last cycle's balance for each Rh atom, to two figures, without traces but with side reactions, which an endless supply of gas can make huge": "Rh(CH2CHCH2)3(g) + 180000 N2H4(g) → Rh(s) + 0.3 C2H2(g) + 0.12 NHNH(g) + 8.4 HCN(g) + 360000 H2(g) + 180000 N2(g) + 100 NH3(g)", "route": "One closed route along that cycle's net flows, for one unit of Rh. Others run beside it, so its net reaction needn't be the balance.", "net": {"reaction": "Rh(CH2CHCH2)3(g) + 9/2 N2H4(g) → Rh(s) + 9 HCN(g) + 12 H2(g)", "electronic energy, and free energy at 200, 300 and 400 °C with each gas at 1 bar, in eV": {"rev-vdW-DF2": [9.92, -3.38, -5.5, -7.66], "r²SCAN+rVV10": [11.56, -1.74, -3.87, -6.03], "optB88-vdW": [9.03, -4.27, -6.39, -8.55], "RPBE": [8.25, -5.05, -7.18, -9.33]}, "agreement": "The functionals agree on the sign at 300 °C, where they differ by up to 3.31 eV, or 58% of its mean size.", "by_other_methods": {"about": "Enthalpy at 298 K, partly from measurement. The gases and the solid's free atoms are in each method, in Gaussians, with rev-vdW-DF2's vibrations. The atoms condense by their elements' measured enthalpies of sublimation (CRC Handbook, 2000), and a compound forms from its elements in rev-vdW-DF2. It has no spin–orbit coupling, whose lowering of a heavy atom would put deposition further downhill. No rate or simulation uses it. Against the tabulated enthalpies of 12 reductions of gaseous halides and oxides by H₂, the mean absolute error was 0.46 eV (20% of the mean size) in ωB97M-V, 0.55 (23%) in ωB97M(2) and 0.35 (15%) in CCSD(T). So ωB97M-V missed our pass mark (0.5 eV and 15%). On the 26 reactions by which the slabs' methods were checked, the mean absolute error was 0.72 eV (21% of the mean size) in ωB97M-V, 0.85 (25%) in ωB97M(2) and 0.32 (9.4%) in CCSD(T). On the 3 that burn ligands, the mean absolute error was 1.68 eV (2.7% of the mean size) in ωB97M-V, 1.68 (2.7%) in ωB97M(2) and 0.32 (2.1%) in CCSD(T) (on the 1 that gave a value). No scored case had Rh or Ir.", "enthalpy_at_25_°C_eV": {"CCSD(T)": 5.17, "ωB97M-V": 6.1, "ωB97M(2)": 5.89}}}, "doses": [{"dose": "Rh(CH2CHCH2)3", "sum": "Rh(CH2CHCH2)3(g) → Rh(s) + 15/2 H2(g) + 9 C*", "steps": [{"step": "Rh(CH2CHCH2)3(g) → Rh(CH2CHCH2)3*", "rev-vdW-DF2": [-4.21, 0.0, 3.7, 3.7, 3.7], "r²SCAN+rVV10": [-4.93, 0.0, 3.7, 3.7, 3.7], "optB88-vdW": [-4.09, 0.0, 3.7, 3.7, 3.7], "RPBE": [-1.49, 0.0, 3.7, 3.7, 3.7]}, {"step": "Rh(CH2CHCH2)3* → Rh(CH2CHCH2)2(CH2CHCH)* + H*", "rev-vdW-DF2": [-0.49, 0.24, 11.5, 11.8, 12.0], "r²SCAN+rVV10": [-0.62, 0.24, 11.5, 11.8, 12.1], "optB88-vdW": [-0.44, 0.27, 11.2, 11.6, 11.8], "RPBE": [-0.33, 0.27, 11.2, 11.6, 11.8], "bonds_at_the_saddle": "C–H 1.59 Å", "log10_prefactor": 13.9}, {"step": "Rh(CH2CHCH2)2(CH2CHCH)* → Rh(CH2CHCH2)2* + CH2CHCH*", "rev-vdW-DF2": [-0.37, 0.18, 11.3, 11.6, 11.9], "r²SCAN+rVV10": [-0.47, 0.18, 11.3, 11.6, 11.9], "optB88-vdW": [-0.29, 0.17, 11.3, 11.7, 11.9], "RPBE": [-0.46, 0.16, 11.5, 11.8, 12.0], "bonds_at_the_saddle": "Rh–C 2.52 Å", "log10_prefactor": 13.2}, {"step": "Rh(CH2CHCH2)2* → Rh(CH2CHCH2)(CH2CHCH)* + H*", "rev-vdW-DF2": [-0.2, 0.41, 9.6, 10.3, 10.7], "r²SCAN+rVV10": [-0.2, 0.42, 9.5, 10.2, 10.6], "optB88-vdW": [-0.21, 0.43, 9.4, 10.1, 10.6], "RPBE": [-0.09, 0.44, 9.3, 10.0, 10.5], "bonds_at_the_saddle": "C–H 1.61 Å", "log10_prefactor": 13.8}, {"step": "Rh(CH2CHCH2)(CH2CHCH)* → Rh(CH2CHCH2)* + CH2CHCH*", "rev-vdW-DF2": [0.01, 0.22, 10.2, 10.6, 11.0], "r²SCAN+rVV10": [-0.03, 0.24, 10.0, 10.5, 10.9], "optB88-vdW": [0.03, 0.2, 10.4, 10.8, 11.1], "RPBE": [-0.03, 0.09, 11.6, 11.8, 12.0], "bonds_at_the_saddle": "Rh–C 2.51 Å", "log10_prefactor": 12.6}, {"step": "Rh(CH2CHCH2)* → Rh* + CH2CHCH2*", "rev-vdW-DF2": [-0.09, 0.22, 10.6, 11.0, 11.3], "r²SCAN+rVV10": [-0.12, 0.18, 11.0, 11.3, 11.5], "optB88-vdW": [-0.08, 0.24, 10.4, 10.8, 11.1], "RPBE": [-0.03, 0.35, 9.2, 9.8, 10.3], "bonds_at_the_saddle": "Rh–C 3.46 Å", "log10_prefactor": 12.9}, {"step": "CH2CHCH2* → CH2CHCH* + H*", "rev-vdW-DF2": [-0.13, 0.35, 10.2, 10.6, 10.9], "r²SCAN+rVV10": [-0.21, 0.31, 10.6, 10.9, 11.2], "optB88-vdW": [-0.04, 0.44, 9.2, 9.8, 10.2], "RPBE": [0.02, 0.48, 8.7, 9.4, 9.9], "bonds_at_the_saddle": "C–H 1.62 Å", "log10_prefactor": 13.7}, {"step": "CH2CHCH* → CH2CCH* + H*", "times": "3", "rev-vdW-DF2": [-0.34, 0.24, 11.4, 11.7, 11.9], "r²SCAN+rVV10": [-0.38, 0.25, 11.3, 11.6, 11.8], "optB88-vdW": [-0.31, 0.29, 10.9, 11.3, 11.6], "RPBE": [-0.32, 0.26, 11.2, 11.5, 11.8], "bonds_at_the_saddle": "C–H 1.56 Å", "log10_prefactor": 13.8}, {"step": "CH2CCH* → CHCCH* + H*", "times": "3", "rev-vdW-DF2": [0.21, 0.82, 6.1, 7.3, 8.2], "r²SCAN+rVV10": [0.14, 0.79, 6.4, 7.6, 8.5], "optB88-vdW": [0.29, 0.93, 4.9, 6.4, 7.4], "RPBE": [0.32, 0.93, 4.9, 6.4, 7.4], "bonds_at_the_saddle": "C–H 1.43 Å", "log10_prefactor": 14.6}, {"step": "CHCCH* → CHC* + CH*", "times": "3", "rev-vdW-DF2": [-0.73, 0.86, 4.3, 5.8, 6.9], "r²SCAN+rVV10": [-0.85, 0.86, 4.3, 5.8, 6.9], "optB88-vdW": [-0.63, 0.95, 3.4, 5.1, 6.3], "RPBE": [-0.68, 0.93, 3.6, 5.2, 6.4], "bonds_at_the_saddle": "C–C 1.79 Å", "log10_prefactor": 13.4}, {"step": "CHC* → C2* + H*", "times": "3", "rev-vdW-DF2": [0.84, 1.5, -1.5, 1.1, 2.9], "r²SCAN+rVV10": [0.73, 1.49, -1.4, 1.2, 3.0], "optB88-vdW": [0.82, 1.49, -1.4, 1.1, 3.0], "RPBE": [0.9, 1.55, -2.1, 0.6, 2.5], "bonds_at_the_saddle": "C–H 1.63 Å", "log10_prefactor": 14.3}, {"step": "C2* → 2 C*", "times": "3", "rev-vdW-DF2": [-1.88, 0.79, 4.3, 5.7, 6.7], "r²SCAN+rVV10": [-2.01, 0.79, 4.3, 5.7, 6.7], "optB88-vdW": [-1.68, 0.91, 3.0, 4.6, 5.8], "RPBE": [-1.75, 0.85, 3.7, 5.2, 6.3], "bonds_at_the_saddle": "C–C 1.80 Å", "log10_prefactor": 12.7}, {"step": "CH* → C* + H*", "times": "3", "rev-vdW-DF2": [-0.2, 0.64, 7.6, 8.6, 9.3], "r²SCAN+rVV10": [-0.31, 0.61, 8.0, 9.0, 9.6], "optB88-vdW": [-0.14, 0.74, 6.7, 7.8, 8.7], "RPBE": [-0.11, 0.73, 6.7, 7.9, 8.7], "bonds_at_the_saddle": "C–H 1.39 Å", "log10_prefactor": 14.3}, {"step": "2 H* → H2*, with no saddle by assumption", "times": "15/2", "note": "Many starts of H2* fell apart as they relaxed on the learned potential PET-MAD, so the simulation lets it split and rejoin with no saddle, beside any path that has one. DFT didn't test that.", "reaction_energy_eV": {"rev-vdW-DF2": 0.99, "r²SCAN+rVV10": 1.2, "optB88-vdW": 0.89, "RPBE": 0.8}}, {"step": "H2* → H2(g)", "times": "15/2", "rev-vdW-DF2": [0.05, 0.05, 11.3, 11.2, 11.2], "r²SCAN+rVV10": [0.08, 0.08, 11.0, 11.0, 11.0], "optB88-vdW": [0.07, 0.07, 11.1, 11.1, 11.1], "RPBE": [-0.05, 0.0, 12.4, 12.1, 11.9], "log10_prefactor": 11.7}, {"step": "Rh* → Rh(s)", "reaction_energy_eV": {"rev-vdW-DF2": -0.83, "r²SCAN+rVV10": -0.84, "optB88-vdW": -0.76, "RPBE": -0.67}}]}, {"dose": "N2H4", "sum": "9/2 N2H4(g) + 9 C* → 9 HCN(g) + 9/2 H2(g)", "steps": [{"step": "N2H4(g) → N2H4*", "times": "9/2", "rev-vdW-DF2": [-1.68, 0.0, 5.2, 5.1, 5.1], "r²SCAN+rVV10": [-1.89, 0.0, 5.2, 5.1, 5.1], "optB88-vdW": [-1.65, 0.0, 5.2, 5.1, 5.1], "RPBE": [-0.76, 0.0, 5.2, 5.1, 5.1]}, {"step": "N2H4* → NH2NH* + H*", "times": "9/2", "rev-vdW-DF2": [-0.39, 0.78, 6.8, 7.9, 8.7], "r²SCAN+rVV10": [-0.5, 0.8, 6.6, 7.7, 8.5], "optB88-vdW": [-0.36, 0.82, 6.4, 7.5, 8.4], "RPBE": [-0.23, 0.87, 5.8, 7.1, 8.0], "bonds_at_the_saddle": "N–H 1.52 Å", "log10_prefactor": 14.7}, {"step": "NH2NH* → NHNH* + H*", "times": "9/2", "rev-vdW-DF2": [-0.76, 0.62, 8.0, 8.9, 9.5], "r²SCAN+rVV10": [-0.84, 0.62, 8.0, 8.9, 9.5], "optB88-vdW": [-0.71, 0.68, 7.4, 8.4, 9.1], "RPBE": [-0.63, 0.73, 6.8, 7.9, 8.7], "bonds_at_the_saddle": "N–H 1.39 Å", "log10_prefactor": 14.3}, {"step": "NHNH* → 2 NH*", "times": "9/2", "rev-vdW-DF2": [-1.05, 0.84, 5.3, 6.8, 7.8], "r²SCAN+rVV10": [-1.18, 0.91, 4.7, 6.2, 7.3], "optB88-vdW": [-1.01, 0.8, 5.8, 7.1, 8.1], "RPBE": [-0.93, 0.84, 5.4, 6.8, 7.8], "bonds_at_the_saddle": "N–N 2.06 Å", "log10_prefactor": 14.2}, {"step": "NH* → H* + N*", "times": "9", "rev-vdW-DF2": [0.2, 1.38, 0.4, 2.7, 4.3], "r²SCAN+rVV10": [0.18, 1.46, -0.4, 2.0, 3.8], "optB88-vdW": [0.23, 1.43, -0.1, 2.3, 4.0], "RPBE": [0.2, 1.39, 0.3, 2.6, 4.3], "bonds_at_the_saddle": "N–H 1.49 Å", "log10_prefactor": 14.9}, {"step": "C* + N* → CN*", "times": "9", "rev-vdW-DF2": [0.56, 2.21, -10.8, -6.7, -3.8], "r²SCAN+rVV10": [0.61, 2.33, -12.1, -7.8, -4.7], "optB88-vdW": [0.42, 2.18, -10.5, -6.5, -3.6], "RPBE": [0.42, 2.14, -10.1, -6.1, -3.3], "bonds_at_the_saddle": "C–N 1.87 Å", "log10_prefactor": 12.7}, {"step": "CN* + H* → HCN*", "times": "9", "rev-vdW-DF2": [0.09, 0.72, 5.1, 6.4, 7.4], "r²SCAN+rVV10": [0.23, 0.79, 4.3, 5.8, 6.9], "optB88-vdW": [0.06, 0.73, 4.9, 6.3, 7.3], "RPBE": [0.06, 0.72, 5.1, 6.4, 7.4], "bonds_at_the_saddle": "C–H 1.50 Å", "log10_prefactor": 12.7}, {"step": "HCN* → HCN(g)", "times": "9", "rev-vdW-DF2": [2.2, 2.2, -6.0, -2.0, 0.8], "r²SCAN+rVV10": [2.47, 2.47, -8.9, -4.4, -1.2], "optB88-vdW": [2.07, 2.07, -4.7, -0.9, 1.7], "RPBE": [1.39, 1.39, 2.6, 5.1, 6.8], "log10_prefactor": 17.3}, {"step": "2 H* → H2*, with no saddle by assumption", "times": "9/2", "values": "as above"}, {"step": "H2* → H2(g)", "times": "9/2", "values": "as above"}]}]}, "competing_reactions": {"fastest_steps_of_each_reactant_and_ligand": {"Rh(CH2CHCH2)3*": [{"step": "Rh(CH2CHCH2)3* → Rh(CH2CHCH2)2* + CH2CHCH2*", "rev-vdW-DF2": [-0.74, 0.0, 13.0, 13.1, 13.1], "r²SCAN+rVV10": [-0.87, 0.0, 13.0, 13.1, 13.1], "optB88-vdW": [-0.69, 0.04, 12.6, 12.6, 12.6], "RPBE": [-0.81, 0.1, 11.9, 12.0, 12.1], "bonds_at_the_saddle": "Rh–C 2.43 Å", "log10_prefactor": 13.1}, {"step": "Rh(CH2CHCH2)3* → Rh(CH2CHCH2)2(CH2CHCH)* + H*", "values": "as above"}, {"step": "Rh(CH2CHCH2)3* + H* → Rh(CH2CHCH2)2* + CH3CHCH2*", "note": "Its top is the highest of several saddles.", "rev-vdW-DF2": [-0.32, 1.1, 0.6, 2.7, 4.2], "r²SCAN+rVV10": [-0.33, 1.15, 0.1, 2.3, 3.9], "optB88-vdW": [-0.35, 1.15, 0.1, 2.3, 3.9], "RPBE": [-0.59, 1.08, 0.9, 2.9, 4.4], "bonds_at_the_saddle": "Rh–C 2.22 Å, C–H 1.26 Å", "log10_prefactor": 12.5}, {"step": "Rh(CH2CHCH2)3* → Rh(CH2CHCH2)3(g)", "rev-vdW-DF2": [4.21, 4.21, -27.8, -19.8, -14.2], "r²SCAN+rVV10": [4.93, 4.93, -35.5, -26.1, -19.6], "optB88-vdW": [4.09, 4.09, -26.5, -18.7, -13.3], "RPBE": [1.49, 1.49, 1.2, 4.1, 6.2], "log10_prefactor": 17.2}], "N2H4*": [{"step": "N2H4* → 2 NH2*", "rev-vdW-DF2": [-1.85, 0.42, 9.9, 10.6, 11.0], "r²SCAN+rVV10": [-2.01, 0.52, 8.8, 9.7, 10.3], "optB88-vdW": [-1.88, 0.37, 10.5, 11.0, 11.4], "RPBE": [-1.78, 0.36, 10.5, 11.0, 11.4], "bonds_at_the_saddle": "N–N 1.99 Å", "log10_prefactor": 14.2}, {"step": "N2H4* → NH2NH* + H*", "values": "as above"}, {"step": "N2H4* → N2H4(g)", "rev-vdW-DF2": [1.68, 1.68, 0.0, 3.0, 5.0], "r²SCAN+rVV10": [1.89, 1.89, -2.2, 1.1, 3.4], "optB88-vdW": [1.65, 1.65, 0.3, 3.2, 5.2], "RPBE": [0.76, 0.76, 9.9, 11.1, 11.9], "log10_prefactor": 17.7}], "CH2CHCH2*": [{"step": "CH2CHCH2* → CH2CHCH* + H*", "values": "as above"}]}, "the_precursor_alone": {"about": "One dose and purge of the precursor on the clean face at 400 °C, in rev-vdW-DF2's simulation.", "gases_given_off_less_taken_up_per_nm2": {"H2(g)": 10, "Rh(CH2CHCH2)3(g)": -1.4, "C2H2(g)": 0.43}, "left_on_each_nm2": {"C*": 12}, "one_of_its_routes": "Rh(CH2CHCH2)3(g) → Rh(s) + 15/2 H2(g) + 9 C*", "steps": [{"step": "Rh(CH2CHCH2)3(g) → Rh(CH2CHCH2)3*", "values": "as above"}, {"step": "Rh(CH2CHCH2)3* → Rh(CH2CHCH2)2* + CH2CHCH2*, with no saddle by assumption", "note": "Many starts of Rh(CH2CHCH2)3* fell apart as they relaxed on the learned potential PET-MAD, so the simulation lets it split and rejoin with no saddle, beside any path that has one. DFT didn't test that.", "reaction_energy_eV": {"rev-vdW-DF2": -0.74, "r²SCAN+rVV10": -0.87, "optB88-vdW": -0.69, "RPBE": -0.81}}, {"step": "Rh(CH2CHCH2)2* → Rh(CH2CHCH2)* + CH2CHCH2*", "rev-vdW-DF2": [-0.07, 0.28, 10.0, 10.5, 10.9], "r²SCAN+rVV10": [-0.03, 0.33, 9.5, 10.1, 10.5], "optB88-vdW": [-0.14, 0.23, 10.5, 11.0, 11.3], "RPBE": [-0.14, 0.25, 10.3, 10.8, 11.1], "bonds_at_the_saddle": "Rh–C 3.08 Å", "log10_prefactor": 13.0}, {"step": "Rh(CH2CHCH2)* → Rh* + CH2CHCH2*", "values": "as above"}, {"step": "CH2CHCH2* → CH2CHCH* + H*", "times": "3", "values": "as above"}, {"step": "CH2CHCH* → CH2CCH* + H*", "times": "3", "values": "as above"}, {"step": "CH2CCH* → CHCCH* + H*", "times": "3", "values": "as above"}, {"step": "CHCCH* → CHC* + CH*", "times": "3", "values": "as above"}, {"step": "CHC* → C2* + H*", "times": "3", "values": "as above"}, {"step": "C2* → 2 C*", "times": "3", "values": "as above"}, {"step": "CH* → C* + H*", "times": "3", "values": "as above"}, {"step": "2 H* → H2*, with no saddle by assumption", "times": "15/2", "values": "as above"}, {"step": "H2* → H2(g)", "times": "15/2", "values": "as above"}, {"step": "Rh* → Rh(s)", "values": "as above"}]}, "by_thermodynamics": {"about": "Each reactant's most favourable overall reaction by itself or with the film, whatever its rate, among the calculated solids and this network's gases, by rev-vdW-DF2's free energy at 300 °C.", "Rh(CH2CHCH2)3": {"reaction": "Rh(CH2CHCH2)3(g) → Rh(s) + 21/4 C(s) + 15/4 CH4(g)", "electronic energy, and free energy at 200, 300 and 400 °C with each gas at 1 bar, in eV": {"rev-vdW-DF2": [-5.27, -6.95, -7.27, -7.58], "r²SCAN+rVV10": [-5.4, -7.09, -7.41, -7.71], "optB88-vdW": [-5.31, -6.99, -7.31, -7.62], "RPBE": [-4.77, -6.46, -6.78, -7.08]}, "agreement": "The functionals agree on the sign at 300 °C, where they differ by up to 0.63 eV, or 9% of its mean size."}, "N2H4": {"reaction": "N2H4(g) → 2 H2(g) + N2(g)", "electronic energy, and free energy at 200, 300 and 400 °C with each gas at 1 bar, in eV": {"rev-vdW-DF2": [-0.21, -1.88, -2.13, -2.38], "r²SCAN+rVV10": [-0.06, -1.73, -1.98, -2.23], "optB88-vdW": [-0.34, -2.0, -2.25, -2.51], "RPBE": [-0.4, -2.07, -2.32, -2.57]}, "agreement": "The functionals agree on the sign at 300 °C, where they differ by up to 0.34 eV, or 16% of its mean size."}}, "decomposition_in_the_gas": {"method": "Single points in Gaussian bases in our DFT code, on PBE0-D3(BJ) structures, for the single steps that a search with the learned potential OrbMol-v2 found likeliest. Saddles have transition-state theory's rates, and bonds that break without one a ceiling, from rejoining at every collision. The rates are for 10 Pa of the vapour in 100 Pa of N2, and are forward ones alone, so less is lost where the products rejoin. Surfaces, chains and routes of several steps aren't counted, and can be far faster. Against 5 measured rates of silanes' and aluminium alkyls' eliminations at high pressure, the rates were off by a mean factor of 18.1 in ωB97M-V, 19.8 in PBE0-D3(BJ) and 86.0 in r²SCAN-D4. As free-energy barriers, in ωB97M-V, 8 differences between them of over 0.2 eV (0.68 on average) were 29% off, and 100% had the right sign. So ωB97M-V missed our pass mark (tenfold, with differences under 50% off and 85% right in sign). No transition metal's rate was checked, nor the slowing at low pressure. These rates aren't in the simulation.", "Rh(CH2CHCH2)3": {"fastest_at_400_°C": "Rh(CH2CHCH2)3 → Rh(CH2CHCH2)2 + CH2CHCH2", "doubts": ["Some of these results are doubtful; see the notes after them."], "log10 of a ceiling on the calculated channels' forward rate per second at 200, 300 and 400 °C": {"ωB97M-V": [-1.8, 1.6, 3.9], "PBE0-D3(BJ)": [-2.3, 1.6, 4.2], "r²SCAN-D4": [-3.0, 1.0, 3.7], "ωB97M(2)": [-7.4, -2.7, 0.6], "CCSD(T)": [-5.3, -1.0, 2.1]}, "notes_on_the_results": {"doubts": ["The total lacks Rh(CH2CHCH2)3 → RhH(CH2CHCH2)2 + CH2CCH2, which has no rate but may be faster.", "ωB97M-V's energy of Rh(CH2CHCH2)3 → Rh(CH2CHCH2)2 + CH2CHCH2 is 34 kJ/mol below CCSD(T)'s 261 (both electronic), so the main value is unsure.", "The energy of Rh(CH2CHCH2)3 → Rh(CH2CHCH2)2 + CH2CHCH2 by ωB97M(2) lies 51 kJ/mol outside the other functionals' 221 to 227 (all electronic). Either side may be wrong."]}}, "N2H4": {"fastest_at_400_°C": "N2H4 → 2 NH2", "doubts": ["The total lacks N2H4 → NHNH + H2, which has no rate but may be faster."], "log10 of a ceiling on the calculated channels' forward rate per second at 200, 300 and 400 °C": {"ωB97M-V": [-16.7, -11.6, -8.0], "PBE0-D3(BJ)": [-16.1, -11.1, -7.6], "r²SCAN-D4": [-13.5, -9.0, -5.9], "ωB97M(2)": [-16.8, -11.7, -8.1], "CCSD(T)": [-15.6, -10.7, -7.3]}}}}, "simulated_growth": {"about": "Simulated every 25 °C. Growth is the metal's atoms a nm² in the last cycle, and counts from 0.15. It's unlimited, as in chemical vapour deposition, if it's over 30 or if a dose of the precursor by itself still deposits over a quarter as much after 200 to 1,900 s of it, on the shared steps, which lack any traps or routes that this cycle's add. That deposit may then still be changing, by tenfold or more. What one reactant deposits otherwise is named at about that share, and etching is a net loss of the metal. Such rates assume an endless supply of gas. Self-limited growth needn't be saturated, since the cycle may clear the residues that stop a reactant by itself. A window is where growth is self-limited, the metal's share of the deposit is within 9 at.% of the film's, the precursor doesn't go on depositing with its residues, and no foreign solid is named. One is named only if it's favoured at the end of every dose (in unlimited growth, of the precursor's), among the elements and the incomplete set of compounds, nearly all binary, that were calculated. The face also has to hold over one atom a nm² of each of its foreign elements, even if only in whole ligands, so a solid may be favoured within a window too. Of several, the one that gains most for each of its atoms is named, though another may be more stable. All four functionals put every checked deposition from a halide, a carbonyl or RuO4 too far uphill, by about half of its enthalpy's mean size, so a lack of growth, or etching, may be false even where they agree.", "doubt": "As the precursor lands, a ligand already lets go of much of its hold on the metal, so its binding includes that, and its first barriers aren't those of the whole molecule. Whether a search finds such a form is partly chance, and can make similar precursors' binding differ by over 2 eV. The precursor's carbon has no sink in the model's main runs, so any that stays shuts the face, and limits the growth by assumption. A lack of deposition by the precursor alone, or a window's upper end, is therefore no sign that it's stable. In the other limit, if its carbon can also become graphite with no barrier, which may be too easy, the precursor alone first goes on depositing at 200 °C in rev-vdW-DF2. Only bare C atoms and chains become graphite, so any other fragments can jam the face, and delay that by over 100 K. Near or below the simulated amounts of C*, DFT's layers rebuild the face or react, so their saturation is unsure, and a real face may go on reacting.", "rev-vdW-DF2": {"outcomes": {"50 to 350 °C": "no growth of Rh, with solid C favoured", "375 to 400 °C": "self-limited growth, with solid C favoured", "425 to 650 °C": "self-limited growth"}, "°C": [100, 150, 200, 250, 300, 350, 400], "Rh in a cycle": [0, 0, 0, 0, 0.0072, 0.058, 0.49], "Rh from the precursor alone, with no sink for its carbon": [0, 0, 0, 0, 0, 0, 0], "Rh from the precursor alone, if its residues can form solids, and its carbon graphite, with no barrier": [0, 0.0082, 0.92, 5.9, 56, 530, 3700], "C left in broken ligands by its first dose": [13, 13, 13, 13, 13, 12, 12], "at_350_°C_where_the_cycles_give_no_growth": {"left_on_each_nm2": {"C*": 12, "N*": 6.3}, "most_limiting_step": "C* + N* → CN*, in the dose and purge of N2H4. Its barrier on the bare face is 2.21 eV. Made ten times faster both ways, it raises the growth a few cycles later from 0.058 to 0.56, the most of 45 tried that pile up no residue. Over the last 20 of 200 more cycles the mean growth is 0.56 with that haste, and 0.058 without."}}, "r²SCAN+rVV10": {"outcomes": {"50 to 325 °C": "no growth of Rh, with solid C favoured", "350 to 425 °C": "self-limited growth, with solid C favoured", "450 to 650 °C": "self-limited growth"}, "°C": [100, 150, 200, 250, 300, 350, 400], "Rh in a cycle": [0, 0, 0.015, 0.044, 0.11, 0.19, 0.34], "Rh from the precursor alone, with no sink for its carbon": [0, 0, 0, 0, 0, 0, 0], "Rh from the precursor alone, if its residues can form solids, and its carbon graphite, with no barrier": [0, 0.011, 0.67, 6.7, 66, 610, 4200], "C left in broken ligands by its first dose": [13, 13, 13, 13, 13, 13, 12], "at_325_°C_where_the_cycles_give_no_growth": {"left_on_each_nm2": {"C*": 10, "N*": 6.8, "CHC*": 0.47}, "most_limiting_step": "N2H4* → NH2NH* + H*, in the dose and purge of N2H4. Its barrier on the bare face is 0.80 eV. Made ten times faster both ways, it raises the growth a few cycles later from 0.15 to 0.62, the most of 42 tried that pile up no residue. Over the last 20 of 200 more cycles the mean growth is 0.62 with that haste, and 0.15 without."}}, "optB88-vdW": {"outcomes": {"50 to 350 °C": "no growth of Rh, with solid C favoured", "375 to 400 °C": "self-limited growth, with solid C favoured", "425 to 650 °C": "self-limited growth"}, "°C": [100, 150, 200, 250, 300, 350, 400], "Rh in a cycle": [0, 0, 0, 0, 0.009, 0.06, 0.49], "Rh from the precursor alone, with no sink for its carbon": [0, 0, 0, 0, 0, 0, 0], "Rh from the precursor alone, if its residues can form solids, and its carbon graphite, with no barrier": [0.012, 0.01, 0.73, 6.6, 64, 600, 4200], "C left in broken ligands by its first dose": [13, 13, 13, 13, 13, 12, 12], "at_350_°C_where_the_cycles_give_no_growth": {"left_on_each_nm2": {"C*": 12, "N*": 4.8}, "most_limiting_step": "C* + N* → CN*, in the dose and purge of N2H4. Its barrier on the bare face is 2.18 eV. Made ten times faster both ways, it raises the growth a few cycles later from 0.06 to 0.48, the most of 45 tried that pile up no residue. Over the last 20 of 200 more cycles the mean growth is 0.48 with that haste, and 0.06 without."}}, "RPBE": {"outcomes": {"50 to 450 °C": "no growth of Rh, with solid C favoured", "475 to 650 °C": "self-limited growth"}, "°C": [100, 150, 200, 250, 300, 350, 400], "Rh in a cycle": [0, 0, 0, 0, 0, 0, 0.015], "Rh from the precursor alone, with no sink for its carbon": [0, 0, 0, 0, 0, 0, 0], "Rh from the precursor alone, if its residues can form solids, and its carbon graphite, with no barrier": [0, 0, 0.26, 3.8, 30, 360, 1900], "C left in broken ligands by its first dose": [10, 10, 10, 10, 9.2, 8.6, 8.2], "at_400_°C_where_the_cycles_give_no_growth": {"left_on_each_nm2": {"C*": 6.8, "N*": 1.0}, "most_limiting_step": "C* + N* → CN*, in the dose and purge of N2H4. Its barrier on the bare face is 2.14 eV. Made ten times faster both ways, it raises the growth a few cycles later from 0.015 to 0.17, the most of 43 tried that pile up no residue. Over the last 20 of 200 more cycles the mean growth is 0.17 with that haste, and 0.015 without."}}, "rev-vdW-DF2, if every adsorbate crowds every other": {"50 to 425 °C": "no growth of Rh, with solid C favoured", "450 to 475 °C": "self-limited growth, with solid C favoured", "500 to 650 °C": "self-limited growth"}}, "one_simulated_cycle": {"about": "Cycle 3 of rev-vdW-DF2's simulation at 400 °C, on each nm². Only the largest amounts are given.", "doses": [{"dose": "Rh(CH2CHCH2)3", "gases_given_off_less_taken_up": {"H2(g)": 3.6, "Rh(CH2CHCH2)3(g)": -0.49, "N2(g)": 0.45, "C2H2(g)": 0.11}, "left_after_its_purge": {"C*": 12, "N*": 2.7}}, {"dose": "N2H4", "gases_given_off_less_taken_up": {"H2(g)": 180000, "N2H4(g)": -88000, "N2(g)": 88000, "NH3(g)": 49, "HCN(g)": 4.1, "NHNH(g)": 0.062, "C2H2(g)": 0.04}, "left_after_its_purge": {"C*": 7.9, "N*": 3.6}}]}, "simulated_window_up_to_400_°C": {"rev-vdW-DF2": "none", "r²SCAN+rVV10": "none", "optB88-vdW": "none", "RPBE": "none", "agreement": "No functional has one.", "rev-vdW-DF2, if every adsorbate crowds every other": "none", "self-limited growth, without the window's other conditions": {"rev-vdW-DF2": "375 to 400 °C", "r²SCAN+rVV10": "350 to 400 °C", "optB88-vdW": "375 to 400 °C", "RPBE": "none"}}}